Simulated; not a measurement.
{"formula": "CsSnCl3", "space_group": "Pm-3m", "property": "refractive index and optical absorption", "method": {"name": "r²SCAN with spin–orbit coupling, by independent particles, with the shift that would give HSE06's gap without the coupling, and without excitons, local fields or phonons", "program": "dft", "known_error": "In our tests it missed 15 measured gaps of compounds of Tl, Pb or Bi by 0.4 eV on average, mostly too low, and eight refractive indices were 4% too high."}, "notes": ["Each transition is smeared by 0.1 eV, which limits how well an onset is placed.", "If this is a halide perovskite, its gap with the coupling is far too narrow: in our tests by 0.5 eV with germanium, and in static cubic cells by 1.1 to 2.1 with tin and 1.5 with lead.", "The remaining notes are on the crystal's structure and ground state.", "A real form can lie above another if it is made at high pressure or temperature. DFT can also misrank two forms, as r²SCAN puts rutile above anatase, and hcp Co above bcc.", "With spin–orbit coupling a gap in r²SCAN+rVV10 is usually too narrow, so it needn't be nearer the real one than the gap without."], "caution": "Some of these results are doubtful; see the notes after them.", "structure": {"cell": {"a": 5.521}, "sites": [["Cs", "1a", 0, 0, 0], ["Sn", "1b", 0.5, 0.5, 0.5], ["Cl", "3c", 0, 0.5, 0.5]], "relaxed_in": "r²SCAN+rVV10", "starting_structure": "a calculated one from the Materials Project"}, "values": {"refractive_index_at_long_wavelengths": 2.27, "electronic_permittivity": 5.17, "refractive_index_at_589_nm": 2.39, "abbe_number": null, "onset_of_direct_absorption_at_1_per_μm_eV": 0.94, "onset_above_band_gap_eV": 0.15, "onset_of_direct_absorption_at_10_per_μm_eV": 2.2, "direct_absorption_at_589_nm_per_μm": 7.6, "efficiency_of_an_ideal_solar_cell_0.5_μm_thick_by_direct_absorption_percent": 22.6}, "measured": ["The measured band gap is 2.88 eV, at an unstated temperature, by optical absorption, on a film, taken here to be of the form with space group Pm-3m (Tao et al., arXiv:1902.06646, 2019).", "The measured optical gap is 2.83 eV, at room temperature, by diffuse reflectance, on a powder, taken here to be of the form with space group Pm-3m (Karmakar et al., Chemical Science, 2020).", "A measured gap includes the effects of vibrations and of spin–orbit coupling, which usually narrow it, and an optical one is lower again by the exciton's binding. Where the gap is indirect, a value that isn't said to be direct or indirect may be the lowest direct gap.", "A measured optical gap includes the effect of vibrations, which usually narrow it, by as much as 1 eV in the widest gaps. The exciton's binding lowers it too, and only some calculations include that. It can lie above a calculated one where the gap is indirect or forbidden, or where it is read from a Tauc plot, which depends on the kind of transition that is assumed."], "ground_state": {"method": "r²SCAN+rVV10", "program": "dft", "energy_above_hull_meV_per_atom": 27, "magnetic_order": "none"}, "notes_on_the_results": {"notes": ["Every transition is moved up by 0.30 eV, which without the coupling would make the least direct gap 1.14 eV, as in HSE06. The coupling narrows r²SCAN's least direct gap by 0.35 eV, to 0.49 eV, which the shift makes 0.79 eV. It narrows r²SCAN's band gap by 0.35 eV, and the same change turns the 1.14 eV in HSE06 into 0.79 eV.", "Up to 8 eV, the mean ε₂, smoothed, has peaks of 3.9 at 3.1 eV and 2.5 at 6.2 eV.", "Light of 589 nm lies above the direct gap, so the index there is the real part of a complex one, which we haven't tested and which can change fast with the wavelength. The index doesn't rise from 656 nm to 486, where it is 2.45 and 2.44, so it has no Abbe number.", "Sunlight (AM1.5G) offers 55.1 mA/cm² above the band gap of 0.79 eV, of which a film 500 nm thick on a mirror, with no reflection at its front, absorbs 48.7. With only the radiative loss of a perfect absorber with that gap, a film's efficiency would be 22.6%.", "Without the coupling, by the same functional and shift, absorption would reach 1 per μm at 1.17 eV, which is 0.03 eV above its band gap of 1.14 eV; at 589 nm the absorption would be 8.4 per μm and the index 2.42; a film's efficiency would be 31.9%.", "The remaining notes are on the crystal's structure and ground state.", "The crystal lies 27 meV per atom above another structure of this formula, a measured one (COD 1527954) in space group P2_1/c.", "At its size, the gap in r²SCAN+rVV10 is typically 20 to 40% too narrow, by our tests, and can be under half the real one."]}, "run_times": {"this_property": ["r²SCAN single point, 2 runs (5 atoms): 5 s (256 k-points) and 6 s (54 k-points) on 4 vCPUs (AMD EPYC).", "r²SCAN single point with band energies, 2 runs (5 atoms, 128 k-points): 6 s (bands at 48 k-points) and 6 s (bands at 2 k-points) on 4 vCPUs (AMD EPYC).", "HSE06 single point with band energies (5 atoms, 5×5×5 k-mesh, bands at 1 k-point): 15 s on 16 vCPUs (Intel Xeon).", "r²SCAN+SOC single point with band energies (5 atoms, 5×5×5 k-mesh, with a search for the band edges over many further k-points): 5 s on 16 vCPUs (AMD EPYC).", "r²SCAN+SOC single point with independent-particle optics (5 atoms, 256 k-points, 32,000-point k-mesh for the optics, 60 empty bands): 14 min on 16 vCPUs (AMD EPYC).", "r²SCAN single point with independent-particle optics (5 atoms, 256 k-points, 32,000-point k-mesh for the optics, 30 empty bands): 63 s on 16 vCPUs (AMD EPYC).", "r²SCAN single point with independent-particle optics (5 atoms, 256 k-points, 30 empty bands): 36 s on 4 vCPUs (AMD EPYC).", "Together these used 4.2 vCPU-hours."]}}